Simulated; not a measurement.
{"formula": "Nb3VS6", "space_group": "P6_322", "property": "pair of antisites", "of": {"defect": "Nb and V on each other's sites", "charge": 0}, "method": {"name": "r²SCAN supercell, relaxed in a fixed cell", "program": "dft", "known_error": "It wasn't checked against measurement; in our tests larger cells changed it by up to 0.52 eV, and may change it by more where the two atoms aren't neighbours or leave their sites."}, "notes": ["Two nearby atoms of unlike elements, from among Nb and V, were exchanged in an antiferromagnetic supercell of 60 atoms that repeats every 10.0 Å, and all atoms were relaxed in the fixed cell.", "An element's sites are numbered in the order in which the structure lists them.", "The remaining notes are on the crystal's structure and ground state.", "r²SCAN can give a metal moments that are too large, or that the real one lacks, and can choose the wrong order."], "caution": "The crystal's structure or ground state is in some doubt; see the notes after the results.", "structure": {"cell": {"a": 5.8, "c": 12.218}, "sites": [["Nb", "2a", 0, 0, 0], ["Nb", "4f", "1/3", "2/3", 0.5024], ["V", "2c", "1/3", "2/3", 0.25], ["S", "12i", 0.0032, 0.3346, 0.372]], "relaxed_in": "r²SCAN", "starting_structure": "a calculated one from the Materials Project"}, "values": {"energy_to_exchange_two_nearby_atoms_eV": 1.6}, "ground_state": {"method": "r²SCAN", "program": "dft", "energy_above_hull_meV_per_atom": 0, "magnetic_order": "antiferromagnetic", "kind_of_order_is_decided_in_this_method": false}, "notes_on_the_results": {"notes": ["The cheapest pair is Nb2–V (3.08 Å), whose exchange takes 1.60 eV.", "The mean distance to the atoms that were nearest to each site goes from 2.49 to 2.42 Å with V on Nb2's site (6 S) and from 2.43 to 2.47 Å with Nb on V's site (6 S).", "The exchanged atoms' moments: V −0.2 μB, against +1.8 on its own site; Nb +1.0 μB, against +0.0 on its own site. Each is counted in a sphere whose size follows the atom's shortest bond, so part of a change can come from that.", "A learned potential (PET-OMat) gave DFT its first guesses, and found no other low minimum by pushing the atoms around this pair, leaving aside any in which it goes back. Also relaxed: Nb1–V (4.53 Å), 0.02 eV higher.", "The remaining notes are on the crystal's structure and ground state.", "The magnetic order is undecided, since the lowest states are too close to rank with confidence.", "The ground state's bands, in r²SCAN, touch or overlap only slightly, and that functional can close a real gap."]}, "run_times": {"this_property": ["The learned potential PET-OMat, relaxations of a supercell with an antisite pair (60 atoms, 2 defect positions): 19 s on 16 vCPUs (Intel Xeon).", "r²SCAN relaxation in a fixed cell, 3 runs (60 atoms, 3×3×3 k-mesh, spin-polarised): from 63 s (4 steps) to 2.7 min (5 steps) on 16 vCPUs (AMD EPYC), summing to 5.3 min.", "r²SCAN single point, 9 runs (spin-polarised): from 40 s (60 atoms, 3×3×3 k-mesh) to 13 min (60 atoms, 180 k-points) on 16 vCPUs (AMD EPYC), summing to 28 min.", "r²SCAN single point (20 atoms, 81 k-points, spin-polarised): 42 s on 4 vCPUs (AMD EPYC).", "Together these used 8.9 vCPU-hours.", "Its runs, timed or not, include those on the perfect crystal."]}}